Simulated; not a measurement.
{"formula": "Ga4Sb3As", "space_group": "P-43m", "property": "surface energy and band edges", "of": {"face": "(1 0 0)", "termination": "half a plane of Sb, with 2 Ga at 1.55 Å beneath it as cut"}, "method": {"name": "r²SCAN+rVV10 on a slab, with HSE06 for the band edges that are marked so", "program": "dft", "known_error": "In our tests on ten faces, ionisation energies were on average 0.4 eV off in HSE06 and 0.8 in r²SCAN, and up to 1.1 and 1.7 too low (MgO), and seven faces' affinities 0.3 and 0.4 eV off on average, and up to 0.9 and 1.2; the surface energy is untested."}, "notes": ["The cut leaves half of one plane on each side, and a face that ends in a whole plane can have very different values.", "The cut breaks 11.1 Ga–Sb (2.63 Å) bonds per nm², for the two new faces together.", "The slab is bare and stoichiometric. A learned potential (PET-OMat) chose its cut and starting positions, from which r²SCAN+rVV10 relaxed it, with its middle held. A reconstruction may have been missed.", "The remaining notes are on the crystal's structure and ground state.", "With spin–orbit coupling a gap in r²SCAN+rVV10 is usually too narrow, so it needn't be nearer the real one than the gap without."], "caution": "Some of these results are doubtful; see the notes after them.", "values": {"surface_energy_J_per_m2": 0.86, "ionisation_energy_eV": 4.78, "electron_affinity_eV": 4.67, "ionisation_energy_hse06_eV": 4.92, "electron_affinity_hse06_eV": 4.45, "gap_at_face_eV": 0.12, "tensile_surface_stress_averaged_over_directions_N_per_m": 1.3, "outer_atoms_move_out_from_slab_middle_A": {"Sb": 0.1}}, "structure": {"cell": {"a": 5.993}, "sites": [["Ga", "4e", 0.241, 0.241, 0.241], ["Sb", "3c", 0, 0.5, 0.5], ["As", "1a", 0, 0, 0]], "relaxed_in": "r²SCAN+rVV10", "starting_structure": "an ordered model of a disordered alloy, made by putting other elements into a structure from the Materials Project or the Crystallography Open Database and relaxing it with the learned potential PET-OMat", "slab": {"atoms": 64, "thickness_A": 24.0, "surface_cell": {"a": 5.99, "b": 11.99, "gamma": 90.0}}}, "ground_state": {"method": "r²SCAN+rVV10", "program": "dft", "energy_above_hull_meV_per_atom": 24, "magnetic_order": "none"}, "notes_on_the_results": {"notes": ["Relaxing forms new Sb–Sb bonds of 2.91 Å.", "It moves Ga atoms by up to 1.5 Å, so the values are of a face that has rearranged, and may no longer end as it was cut.", "The values leave out spin–orbit coupling, which takes the crystal's gap from 0.12 to 0.00 eV, and can move both band edges. If it inverts the bands, the real face may have states that cross the gap.", "Another cut of this face gives 0.93 J/m².", "The remaining notes are on the crystal's structure and ground state.", "In r²SCAN+rVV10, a gap as narrow as this crystal's is often half the real one, or less."]}, "run_times": {"this_property": ["The learned potential PET-OMat, first guess at the structure, which DFT may not use (8 atoms): 16 s on 4 vCPUs (Intel Xeon).", "The learned potential PET-OMat, screening and relaxations of candidate slabs, 4 runs (at most 128 atoms): from 58 s (1 face) to 2.8 min (9 faces) on 16 vCPUs, summing to 5.8 min.", "r²SCAN+rVV10 single point, 26 runs: from 15 s (32 atoms, 6 k-points, cell with vacuum) to 4.1 min (80 atoms, 28 k-points, cell with vacuum) on 16 vCPUs, summing to 33 min.", "r²SCAN+rVV10 single point, 9 runs: from 12 s (8 atoms, 160 k-points) to 93 s (8 atoms, 1,120 k-points) on 4 vCPUs (AMD EPYC), summing to 6.2 min.", "r²SCAN+rVV10 relaxation in a fixed cell, 10 runs (cell with vacuum): from 29 s (24 atoms, 12 k-points, 4 steps) to 6.1 min (64 atoms, 4 k-points, 32 steps) on 16 vCPUs (AMD EPYC), summing to 21 min.", "r²SCAN+rVV10 single point with band energies, 5 runs (cell with vacuum): from 78 s (40 atoms, 20 k-points, bands at 22 k-points) to 4.6 min (96 atoms, 9 k-points, bands at 12 k-points) on 16 vCPUs (AMD EPYC), summing to 13 min.", "r²SCAN+rVV10 single point with band energies (8 atoms, 5×5×5 k-mesh, bands at 1 k-point): 7 s on 4 vCPUs (AMD EPYC).", "HSE06 single point with band energies, 2 runs (8 atoms, 5×5×5 k-mesh): 42 s (bands at 2 k-points) and 42 s (bands at 3 k-points) on 16 vCPUs (AMD EPYC).", "HSE06 single point, 2 runs (6 k-points, cell with vacuum): 8.5 min (24 atoms) and 21 min (32 atoms) on 16 vCPUs (AMD EPYC).", "HSE06 single point, 3 runs (cell with vacuum): from 22 min (48 atoms, 6 k-points) to 2.2 h (64 atoms, 4 k-points) on 32 vCPUs, summing to 3.0 h.", "Together these used 124 vCPU-hours.", "These runs were for 8 cuts of its faces together."]}}